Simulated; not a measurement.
{"formula": "BaMnGe2S6", "space_group": "C2/c", "property": "altermagnetism and spin splitting", "method": {"name": "r²SCAN", "program": "dft", "known_error": "Its classing of a given order agreed with a second analysis for all 137 antiferromagnets in our tests, so it is as sure as the calculated order and structure."}, "notes": ["The remaining notes are on the crystal's structure and ground state.", "r²SCAN can choose the wrong magnetic order, or give one to a crystal that really has none."], "caution": "The crystal's structure or ground state is in some doubt; see the notes after the results.", "structure": {"cell": {"a": 12.647, "b": 11.496, "c": 6.842, "beta": 108.01}, "sites": [["Ba", "4e", 0, 0.1956, 0.25], ["Mn", "4e", 0, 0.608, 0.25], ["Ge", "8f", 0.2174, 0.0929, 0.7749], ["S", "8f", 0.1026, 0.4297, 0.129], ["S", "8f", 0.1311, 0.0285, 0.0011], ["S", "8f", 0.1573, 0.2688, 0.6886]], "relaxed_in": "r²SCAN", "starting_structure": "a calculated one from the Alexandria database"}, "values": {"is_altermagnet": false, "largest_spin_moment_within_a_sphere_μB": 4.34}, "ground_state": {"method": "r²SCAN", "program": "dft", "energy_above_hull_meV_per_atom": 48, "magnetic_order": "antiferromagnetic"}, "notes_on_the_results": {"notes": ["In the calculated order, spins are opposed in all of the Mn–Mn pairs at 4.23 Å. The real crystal's pattern can be another.", "It isn't an altermagnet, since a translation takes one spin's atoms to the other's, which makes the two spins' bands the same at every k-point. None of the orders that were searched is one.", "The remaining notes are on the crystal's structure and ground state.", "Without a U, the gap in r²SCAN of a compound with moments on an open d shell can be several times too narrow."]}}